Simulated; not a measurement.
{"material": "Pm-3m NbIr₃(110) on Fm-3m Co₂FeAl(110)", "family": "joints between two conductors", "design": {"substrate": "Co2FeAl", "film": "NbIr3", "fit": 1}, "method": "One abrupt interface between two stoichiometric slabs in vacuum, at 0 K, with the film strained to the substrate. Indices are on the axes of each space group's standard setting. Each crystal was relaxed beforehand in r²SCAN+rVV10 in VASP. The learned potential PET-MAD ranked its faces and endings, and with D3 chose the arrangement, and but for magnetic metals and some other magnets set the film's thinning and inner displacements and each slab's far face, which DFT holds as they are. r²SCAN+rVV10 in our DFT code (PAW, 480 eV, dipole correction) relaxed up to 6 Å on each side of the interface, and the same atoms of each slab alone, for up to three pairs of endings. The values are those of the pair with the highest work of separation less the cost of its two cuts, which is the potential's less what the bare slabs gain in DFT.", "check_against_measurements": {"summary": "The works were compared with published values for 30 pairs. The 6 pairs of solid elements, whose values rest on estimated surface energies, were 0.27 J/m² off (root mean square), but the 24 of a metal on a carbide, nitride or boride, mostly measured as liquid drops and then raised by 28% (the median by which the solid metals' calculated surface energies exceed their liquids' measured surface tensions), were 1.3 J/m² too high on average, and their differences hardly beat predicting none (1.15 against 1.26 J/m²). The work functions of 41 faces, nearly all of elements, were 0.31 eV off, and 0.11 eV too low on average. Works between other compounds, and the distance, are unchecked. About a fifth of the library was added after this comparison: most of its magnets, ordered alloys and semimetals, every crystal of over 24 atoms, and those with Pr, Nd or a noble gas.", "properties": {"work of separation": {"bar": "missed, with an error in a change of 1.18 J/m², against a bar of 0.45 and 1.44 for predicting no change", "least_change_taken_as_resolved": "1.45 J/m²"}, "contact potential": {"bar": "missed, with an error in a change of 0.41 eV, against a bar of 0.30 and 0.82 for predicting no change", "least_change_taken_as_resolved": "0.45 eV"}}}, "warnings": ["Nothing tests how far the two crystals would react in time, or whether this interface could be grown. Other faces, endings or oxygen contents can give very different values."], "substrate": {"formula": "Co2FeAl", "space_group": "Fm-3m", "lattice_lengths_A": [5.644, 5.644, 5.644], "face": "(110)", "cells_in_the_ending": 1, "outer_planes_before_relaxing": "Co₂FeAl, Co₂FeAl at 2.0 Å", "on_the_relaxed_bare_face": "each element's outermost atom lies at a depth of 0.0 Å for Al, 0.1 Å for Co and 0.1 Å for Fe", "bare_work_function_eV": 4.85}, "film": {"formula": "NbIr3", "space_group": "Pm-3m", "lattice_lengths_A": [3.888, 3.888, 3.888], "face": "(110)", "cells_in_the_ending": 1, "outer_planes_before_relaxing": "Ir₂, NbIr at 1.4 Å, Ir₂ at 2.7 Å", "on_the_relaxed_bare_face": "each element's outermost atom lies at a depth of 0.0 Å for Ir and 1.2 Å for Nb", "note": "The lattice lengths are the unstrained crystal's, and the bare levels the strained film's.", "bare_work_function_eV": 4.58}, "fit": "1 cell of NbIr₃(110) on 1 of Co₂FeAl(110), with [001] along [1-10], in 22.5 Å² and 44 atoms; the film is strained by +2.6% and +2.6% in the plane and −1.0% along its normal", "values": {"work_of_separation_J_per_m2": 5.25, "shortest_distance_across_A": 2.48, "contact_potential_eV": -0.27}, "standard_errors": {}, "definitions": {"work_of_separation_J_per_m2": "The energy to part the interface into two relaxed slabs, with the film still strained.", "shortest_distance_across_A": "The shortest distance between an atom of the substrate and one of the film.", "contact_potential_eV": "The film's work function less the substrate's, on the bare faces that join."}, "search": ["the learned potential PET-MAD, with D3's dispersion, relaxed 32 placings of 2 pairs of endings, and has a work of separation of 5.56 J/m² for this one", "Co₂FeAl ends, before relaxing and in one cell of its face, in Co₂FeAl, Co₂FeAl at 2.0 Å", "NbIr₃ ends, before relaxing and in one cell of its face, in Ir₂, NbIr at 1.4 Å, Ir₂ at 2.7 Å", "the potential has no spin, and was given Ni in place of Co and Cr in place of Fe", "in the search, ferromagnetic Co₂FeAl kept its bulk's structure throughout"], "other_endings": ["in the same DFT with NbIr₃ ending in NbIr, Ir₂ at 1.4 Å, NbIr at 2.7 Å, which ranks 1.04 J/m² behind: contact potential −0.85 eV and work of separation 4.21 J/m², with a bare work function of 4.00 eV for NbIr₃ and Ir–Co nearest across (its joined cell's furthest atom, of Nb, moved 0.15 Å)"], "bonding": "shortest distance across 2.48 Å (Ir–Al, the film's atom first); contacts within 1.17 times their covalent radii and 0.7 Å of both atoms' shortest: Ir–Al 8.9 per nm² at 2.48 Å, Ir–Fe 8.9 per nm² at 2.49 Å, Ir–Co 17.8 per nm² at 2.69 Å, Nb–Co 8.9 per nm² at 3.21 Å", "structure": {"cell_A": [[3.991, 0.0, 0.0], [0.0, 5.644, 0.0], [0.0, 0.0, 38.4]], "symbols": "Co Co Fe Al Co Co Fe Al Co Co Fe Al Co Co Fe Al Co Co Fe Al Co Co Fe Al Nb Ir Ir Ir Nb Ir Ir Ir Nb Ir Ir Ir Nb Ir Ir Ir Nb Ir Ir Ir", "substrate_atoms": 24, "positions_from_the_learned_potential_A": [[0.0, 4.23, 7.24], [0.0, 1.41, 7.24], [2.0, 2.82, 7.24], [2.0, 0.0, 7.24], [2.0, 1.41, 9.23], [2.0, 4.23, 9.23], [0.0, 0.0, 9.23], [0.0, 2.82, 9.23], [0.0, 4.23, 11.23], [0.0, 1.41, 11.23], [2.0, 2.82, 11.23], [2.0, 0.0, 11.23], [2.0, 1.41, 13.23], [2.0, 4.23, 13.23], [0.0, 0.0, 13.23], [0.0, 2.82, 13.23], [0.0, 4.23, 15.22], [0.0, 1.41, 15.22], [2.0, 2.82, 15.22], [2.0, 0.0, 15.22], [2.0, 1.41, 17.22], [2.0, 4.23, 17.22], [0.0, 0.0, 17.22], [0.0, 2.82, 17.22], [2.0, 5.64, 31.15], [2.0, 2.81, 31.16], [0.0, 4.25, 30.07], [0.0, 1.38, 30.07], [2.0, 2.82, 28.61], [2.0, 5.64, 28.61], [0.0, 1.41, 27.26], [0.0, 4.23, 27.27], [2.0, 5.64, 25.9], [2.0, 2.82, 25.9], [0.0, 4.23, 24.53], [0.0, 1.41, 24.54], [2.0, 2.82, 23.13], [2.0, 5.64, 23.16], [0.0, 1.4, 21.85], [0.0, 4.24, 21.85], [2.0, 0.0, 20.37], [2.0, 2.82, 20.47], [0.0, 4.22, 19.18], [0.0, 1.42, 19.18]], "relaxed_positions_A": [[0.0, 4.23, 7.24], [0.0, 1.41, 7.24], [2.0, 2.82, 7.24], [2.0, 0.0, 7.24], [2.0, 1.41, 9.23], [2.0, 4.23, 9.23], [0.0, 0.0, 9.23], [0.0, 2.82, 9.23], [0.0, 4.23, 11.23], [0.0, 1.41, 11.23], [2.0, 2.82, 11.23], [2.0, 0.0, 11.23], [2.0, 1.41, 13.24], [2.0, 4.23, 13.24], [0.0, 0.0, 13.21], [0.0, 2.82, 13.21], [0.0, 4.24, 15.2], [-0.0, 1.41, 15.2], [2.0, 2.82, 15.27], [2.0, 0.0, 15.24], [2.0, 1.3, 17.37], [2.0, 4.34, 17.37], [0.0, 0.0, 17.14], [0.0, 2.82, 17.11], [2.0, 5.64, 31.13], [2.0, 2.81, 31.13], [0.0, 4.25, 30.04], [0.0, 1.39, 30.05], [2.0, 2.82, 28.59], [2.0, 5.64, 28.59], [0.0, 1.41, 27.24], [0.0, 4.23, 27.24], [2.0, 5.64, 25.87], [2.0, 2.82, 25.87], [0.0, 4.23, 24.51], [0.0, 1.41, 24.51], [2.0, 2.82, 23.1], [2.0, 5.64, 23.15], [0.0, 1.41, 21.83], [0.0, 4.24, 21.83], [2.0, -0.0, 20.31], [2.0, 2.82, 20.47], [0.0, 4.2, 19.17], [0.0, 1.44, 19.17]], "largest_force_eV_per_A": 0.049}, "run_times": ["structure search with the learned potential PET-MAD and D3 (44 atoms): 113 s on 16 vCPUs (Intel Xeon).", "r²SCAN+rVV10 relaxation of a slab in our DFT code, 5 runs (20 to 44 atoms): 22 to 522 s each on 16 vCPUs (AMD EPYC, Intel Xeon).", "r²SCAN+rVV10 single point of a slab in our DFT code, 5 runs (20 to 44 atoms): 35 to 462 s each on 16 vCPUs (AMD EPYC, Intel Xeon)."]}